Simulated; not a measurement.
{"material": "amorphous As₂₇Ge₂₂Te₅₁", "family": "infrared chalcogenide glasses", "design": {"base": "Te", "second": "As", "second_percent": 27, "third": "Ge", "third_percent": 22, "fourth": null, "fourth_percent": 0}, "nominal_atomic_percent": {"As": 27.0, "Ge": 22.0, "Te": 51.0}, "method": "One cell of this glass, which learned potentials quenched from the melt and DFT then relaxed. One cell's values scatter about the glass's. The melts were cooled under a load, which was chosen to bring six trial glasses near their measured densities. So fast a quench leaves more disorder than a real glass has, and the composition may really crystallise or unmix. VASP then calculated the cells in r²SCAN+rVV10 at one k-point, without spin. A learned potential proposes how the ions follow a strain or a field, and directions in which it slides are pinned. That can leave one cell's modulus a fifth too high. The moduli are Voigt's averages, an upper bound. Neighbours are counted within 0.4 Å of the sum of their covalent radii but not across four-membered rings, and their means are over the atoms. The mean bond length averages each kind of bond's median. The formation energy is from the elements' crystals and molecules, with no correction. The electrons' responses are plain r²SCAN's. The spectrum is of independent electrons on a finer mesh, with the empty bands raised by HSE06's shift. Tauc's line is fitted where α is 100,000 to 400,000 per cm. The index is at 1550 nm, from that spectrum alone. The index leaves out the defects' absorption, below the Tauc gap or under 0.25 eV in r²SCAN. A nearly gapless cell's index can be a fifth from the others'.", "check_against_measurements": {"summary": "Against measurements on chalcogenide films and glasses, this method's mean error, and its root-mean-square error in a change, were: density 3% low and 4% (32 cases, and 1 with no value); Young's modulus 14% low and 20% (32 cases); index 7% high and 11% (18 cases); dielectric constant κ 4% high and 24% (8 cases, and 2 with no value); Tauc gap 22% low and 29% (27 cases). Over amorphous materials of all sorts, they were 1% high and 2% for 50 bond lengths, and 1% high and 13% for 53 coordination numbers. Between like materials the Tauc gap did no better than predicting no change. There were too few cases to judge dielectric constant κ. No formation energy or thermal conductivity was compared.", "properties": {"density": {"bar": "met", "least_change_taken_as_resolved": "10%"}, "Young's modulus": {"bar": "missed, with an error in a change of 20%, against a bar of 13% and 44% for predicting no change", "least_change_taken_as_resolved": "22%"}, "refractive index": {"bar": "missed, with an error in a change of 11%, against a bar of 3.5% and 22% for predicting no change", "least_change_taken_as_resolved": "13%"}, "mean bond length": {"bar": "missed, with an error in a change of 2.7% among films, against a bar of 2% and 22% for predicting no change", "least_change_taken_as_resolved": "4%"}, "mean coordination number": {"bar": "missed, with an error in a change of 13% (15% among films), against a bar of 10% and 69% for predicting no change", "least_change_taken_as_resolved": "17%"}}, "failed": {"Tauc gap, between like materials": "an error in a change of 29%, against a bar of 9% and 24% for predicting no change"}}, "atoms_in_the_cell": {"As": 28, "Ge": 22, "Te": 52}, "density_g_per_cm3": 5.319, "youngs_modulus_gpa": 23.62, "mean_coordination": 2.725, "mean_bond_length_angstrom": 2.615, "formation_energy_ev_per_atom": 0.079, "static_dielectric_constant": 27.708, "refractive_index": 4.351, "tauc_gap_ev": 0.654, "bulk_modulus_gpa": 18.014, "shear_modulus_gpa": 9.216, "electronic_dielectric_constant": 16.643, "hse06_gap_between_levels_at_gamma_ev": 0.712, "failures": [], "structure_from_the_learned_potential": {"cubic_cell_side_angstrom": 14.739, "positions_angstrom": {"As": [[12.971, 0.687, 4.988], [10.038, 2.85, 3.683], [5.729, 11.963, 3.714], [9.11, 13.755, 4.787], [6.801, 4.323, 4.167], [0.683, 5.542, 4.245], [5.094, 7.072, 2.322], [9.173, 12.466, 11.716], [9.753, 5.895, 9.999], [12.94, 12.94, 4.876], [8.22, 4.196, 6.159], [8.755, 0.246, 8.936], [11.635, 11.659, 2.254], [3.743, 8.385, 13.565], [0.658, 0.739, 4.432], [2.998, 12.594, 14.59], [6.589, 3.789, 7.928], [6.369, 10.434, 8.943], [4.314, 6.066, 12.969], [4.225, 11.606, 11.746], [7.779, 7.38, 10.19], [2.281, 2.56, 13.683], [5.063, 9.302, 11.625], [7.416, 11.158, 2.077], [7.035, 12.702, 5.667], [5.477, 12.58, 9.812], [7.676, 2.188, 3.343], [5.114, 9.039, 0.752]], "Ge": [[13.437, 9.293, 14.234], [8.429, 3.918, 9.559], [11.844, 12.043, 12.974], [9.352, 12.527, 2.66], [0.176, 5.938, 11.966], [3.087, 14.075, 1.807], [4.348, 3.363, 2.173], [12.317, 6.244, 1.989], [10.732, 1.746, 1.604], [10.601, 9.839, 9.938], [1.321, 0.79, 10.146], [13.506, 2.923, 12.416], [0.904, 14.722, 6.696], [10.359, 6.546, 7.725], [2.627, 6.45, 11.209], [13.763, 6.607, 5.718], [11.702, 13.323, 0.414], [9.236, 8.673, 11.68], [6.667, 6.133, 12.072], [2.421, 6.05, 7.33], [1.124, 10.429, 5.788], [3.368, 12.759, 8.563]], "Te": [[7.298, 3.577, 11.866], [4.483, 3.204, 4.758], [3.092, 5.56, 1.503], [13.574, 1.24, 7.582], [11.076, 9.505, 0.751], [0.361, 7.706, 0.734], [13.256, 8.048, 11.874], [1.214, 13.115, 3.378], [4.03, 8.417, 4.352], [2.148, 1.906, 1.514], [1.164, 4.019, 6.309], [3.052, 10.578, 1.658], [6.777, 1.193, 7.473], [11.526, 8.846, 7.744], [3.157, 4.681, 9.422], [12.076, 4.874, 6.726], [8.322, 6.822, 6.165], [12.253, 13.936, 11.101], [4.272, 0.917, 13.337], [12.425, 8.198, 4.069], [0.508, 8.0, 7.486], [7.892, 10.453, 13.03], [2.875, 8.805, 10.128], [1.28, 12.807, 10.128], [8.739, 11.57, 9.176], [13.063, 0.609, 1.477], [10.323, 2.309, 8.837], [5.518, 14.343, 2.68], [4.751, 6.909, 6.521], [13.601, 4.096, 3.107], [9.785, 5.245, 2.626], [13.909, 4.254, 10.227], [3.38, 0.362, 7.329], [5.546, 12.495, 13.875], [8.449, 9.28, 3.52], [0.421, 0.83, 12.767], [3.982, 1.1, 10.602], [9.16, 14.495, 0.797], [0.146, 9.215, 3.073], [10.809, 12.466, 6.28], [6.65, 2.897, 0.974], [14.28, 4.673, 14.213], [7.72, 6.872, 14.377], [14.37, 11.676, 13.986], [10.387, 6.971, 13.324], [7.48, 10.199, 6.257], [12.747, 11.308, 10.108], [7.916, 0.069, 11.503], [14.441, 12.372, 7.095], [10.291, 3.656, 14.661], [11.088, 1.978, 12.487], [3.527, 10.904, 6.749]]}}, "structure_relaxed_by_dft": {"cubic_cell_side_angstrom": 14.775, "positions_angstrom": {"As": [[13.023, 0.715, 4.916], [10.019, 2.775, 3.722], [5.777, 12.035, 3.757], [9.184, 13.844, 4.838], [6.84, 4.279, 4.16], [0.684, 5.464, 4.306], [5.501, 7.06, 2.408], [9.265, 12.45, 11.768], [9.823, 5.899, 10.016], [12.921, 12.978, 4.784], [8.242, 4.251, 6.183], [8.66, 0.214, 9.035], [11.638, 11.618, 2.256], [3.805, 8.442, 13.739], [0.686, 0.757, 4.35], [3.023, 11.933, 14.619], [6.619, 3.876, 7.981], [6.498, 10.435, 9.002], [4.348, 6.114, 13.104], [4.206, 11.667, 11.719], [7.869, 7.402, 10.221], [2.24, 2.816, 13.672], [5.026, 9.295, 11.696], [7.451, 11.253, 2.099], [7.091, 12.864, 5.719], [5.484, 12.601, 9.775], [7.628, 2.077, 3.412], [5.371, 9.0, 0.809]], "Ge": [[13.409, 9.316, 14.316], [8.456, 3.927, 9.613], [11.899, 12.087, 12.942], [9.402, 12.598, 2.702], [0.101, 6.017, 11.933], [2.893, 14.144, 1.222], [4.257, 3.386, 2.207], [12.331, 6.328, 2.131], [10.726, 1.708, 1.607], [10.686, 9.883, 9.951], [1.454, 0.879, 10.123], [13.432, 2.965, 12.349], [0.898, 14.715, 6.637], [10.392, 6.547, 7.711], [2.594, 6.442, 11.344], [13.806, 6.5, 5.838], [11.736, 13.263, 0.398], [9.302, 8.733, 11.738], [6.722, 6.174, 12.123], [2.318, 5.911, 7.471], [1.471, 11.163, 5.002], [3.357, 12.748, 8.533]], "Te": [[7.29, 3.61, 11.899], [4.485, 3.255, 4.803], [3.366, 5.756, 1.607], [13.58, 1.184, 7.506], [11.013, 9.429, 0.771], [0.281, 7.64, 0.712], [13.366, 8.236, 11.825], [1.071, 13.204, 3.12], [4.393, 8.365, 4.49], [1.868, 2.469, 1.49], [1.2, 3.848, 6.31], [3.363, 10.467, 1.964], [6.704, 1.272, 7.601], [11.517, 8.883, 7.7], [3.214, 4.642, 9.57], [11.922, 4.801, 6.528], [8.308, 6.866, 6.2], [12.24, 13.979, 11.079], [4.15, 1.008, 13.58], [12.619, 8.273, 4.238], [0.347, 7.617, 7.846], [7.871, 10.513, 13.039], [2.75, 8.841, 10.324], [1.26, 12.897, 10.097], [8.808, 11.647, 9.177], [13.058, 0.549, 1.461], [10.279, 2.214, 8.924], [5.273, 14.284, 2.509], [4.664, 6.843, 6.736], [13.528, 4.11, 3.201], [9.799, 5.178, 2.669], [13.889, 4.321, 10.164], [3.357, 0.349, 7.358], [5.474, 12.635, 13.861], [8.452, 9.28, 3.447], [0.448, 1.009, 12.754], [4.076, 0.972, 10.816], [9.137, 14.531, 0.813], [0.381, 9.15, 3.128], [10.884, 12.592, 6.382], [6.57, 2.74, 1.048], [14.09, 4.778, 14.127], [7.893, 6.87, 14.419], [14.356, 11.748, 14.201], [10.525, 6.986, 13.308], [7.498, 10.33, 6.325], [12.818, 11.427, 9.973], [7.876, 14.706, 11.606], [14.583, 12.278, 6.786], [10.284, 3.643, 14.711], [11.07, 1.926, 12.556], [3.52, 10.948, 6.672]]}}, "run_times": ["melt and quench on a learned NEP in LAMMPS, and an anneal on PET-MAD-S 1.6, 6 runs (96 to 102 atoms): 670 to 713 s each on 4 vCPUs (Intel Xeon).", "r²SCAN+rVV10 relaxation in VASP, 6 runs (96 to 102 atoms): 452 to 2,444 s each on 16 vCPUs (AMD EPYC, Intel Xeon).", "r²SCAN response to a field in VASP, 3 runs (96 to 102 atoms): 1,798 to 3,105 s each on 16 vCPUs (AMD EPYC, Intel Xeon).", "r²SCAN+rVV10 force constants in VASP, 3 runs (96 to 102 atoms): 465 to 714 s each on 16 vCPUs (AMD EPYC).", "r²SCAN+rVV10 elastic constants in VASP, 6 runs (96 to 102 atoms): 564 to 1,083 s each on 16 vCPUs (AMD EPYC, Intel Xeon).", "HSE06 levels in VASP, 4 runs (96 to 102 atoms): 144 to 196 s each on 16 vCPUs (AMD EPYC, Intel Xeon).", "r²SCAN optical spectrum in VASP, 4 runs (96 to 102 atoms): 462 to 579 s each on 16 vCPUs (AMD EPYC).", "r²SCAN response to a field in VASP, with no result: 63 s on 16 vCPUs (AMD EPYC)."]}